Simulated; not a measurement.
{"formula": "Rb2Au(HF2)F4", "space_group": "I4/mmm", "property": "refractive index and optical absorption", "method": {"name": "r²SCAN by independent particles, moved to HSE06's gap, without excitons, local fields, phonons or spin–orbit coupling", "program": "dft", "known_error": "In our tests on 54 crystals with direct gaps over 1.2 eV, it missed the refractive index measured below the gap by 3% on average, while Abbe numbers were about a quarter too high, and absorption near the edge was often only half the measured."}, "notes": ["If p, d or f levels of Au form a band edge, spin–orbit coupling mixes them, which can brighten a weak or forbidden transition, though not one that parity forbids, and can shrink the spread between polarisations.", "If this gap lies between the filled and the empty d levels of Au, excitations within that shell can absorb light far below it.", "The onsets share the error of HSE06's gap. In our one test on a compound with trivalent Cu, Ag or Au, the mixed-valent AgO, HSE06's gap was a few tenths of an eV narrower than the measured one, though it often overstates other metals' gaps between d levels.", "Coordinates of k are in the reciprocal axes of the conventional cell.", "The remaining notes are on the crystal's structure and ground state.", "In our tests on compounds of Rh, Ir, Pd, Pt or Au with oxygen or a halogen, the gap in r²SCAN was typically 30 to 50% narrower than HSE06's, which may itself be too wide."], "caution": "Some of these results are doubtful; see the notes after them.", "values": {"refractive_index_at_long_wavelengths": 1.56, "electronic_permittivity": 2.42, "refractive_index_at_589_nm": 1.58, "refractive_index_at_589_nm_by_polarisation": {"across c": 1.62, "along c": 1.49}, "birefringence_at_long_wavelengths": 0.114, "birefringence_at_589_nm": 0.128, "abbe_number": 42, "onset_of_direct_absorption_at_1_per_μm_eV": 4.71, "onset_above_band_gap_eV": 0.65, "onset_of_direct_absorption_at_10_per_μm_eV": 5.2, "direct_absorption_at_589_nm_per_μm": 0, "efficiency_of_an_ideal_solar_cell_0.5_μm_thick_by_direct_absorption_percent": 0.0}, "structure": {"cell": {"a": 6.406, "c": 7.821}, "sites": [["Rb", "4d", 0, 0.5, 0.25], ["Au", "2a", 0, 0, 0], ["H", "2b", 0, 0, 0.5], ["F", "4e", 0, 0, 0.353], ["F", "8h", 0.2133, 0.2133, 0]], "relaxed_in": "r²SCAN", "starting_structure": "a calculated one from the Alexandria database"}, "ground_state": {"method": "r²SCAN", "program": "dft", "energy_above_hull_meV_per_atom": 43, "magnetic_order": "none"}, "notes_on_the_results": {"notes": ["Every transition is moved up by 1.50 eV, which makes the least direct gap 4.07 eV, as in HSE06. That is also its band gap, to within 0.02 eV.", "The transition across r²SCAN's least direct gap, at the zone-boundary point k = (0.5, 0.5, 0.5), is weak: its Kane energy 2|p|²/m is 0.01 eV, as a mean over polarisations (0.00 across c and 0.04 along c). No transition at that point up to 3.0 eV higher has a mean Kane energy of 1 eV.", "Direct absorption that is under 1 per μm, but can still matter in a thick piece, begins at the least direct gap of 4.07 eV.", "Some polarisation reaches 1 per μm at 4.14 eV, but from 4.19 to 4.69 eV none does, and only at 4.74 eV do they all. By axis, it is first reached at 4.74 eV across c and 4.14 eV along c. In between, the strongest absorption falls back to 0.12 per μm, at 4.57 eV.", "Up to 11 eV, the mean ε₂, smoothed by 0.1 eV, has peaks of 2.4 at 5.4 eV, 1.7 at 7.0 eV, 9.0 at 8.0 eV and 1.2 at 9.9 eV.", "A weaker band lies below the main absorption, and the onset at 1 per μm may be either's.", "In hindsight, the test on AgO probably shows no error of HSE06's."]}, "run_times": {"this_property": ["HSE06 single point with band energies (10 atoms, 75 k-points, bands at 4 k-points): 17 s on 16 vCPUs (Intel Xeon).", "r²SCAN single point with independent-particle optics (10 atoms, 5×5×5 k-mesh, 74 bands, k·p interpolation between the k-points): 31 s on 4 vCPUs (Intel Xeon).", "r²SCAN single point with independent-particle optics (10 atoms, 5×5×5 k-mesh, 1 k-point for the optics, 18 empty bands): 10 s on 4 vCPUs (Intel Xeon).", "Together these used 7.3 vCPU-minutes."]}}